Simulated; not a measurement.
{"formula": "Ba2SrMoO6", "space_group": "I4/m", "property": "Bader charges", "method": {"name": "r²SCAN, with Bader's analysis of the density", "program": "our DFT code", "known_error": "In our tests on over 100 crystals, our DFT code's and VASP's mean charges of an element differed by 0.01 e in the median, and by about 0.3 e at most, in perchlorates, where our DFT code's match a calculation with all the electrons."}, "notes": ["A Bader charge is not an oxidation state: in a salt it's usually smaller, and in an alloy it also counts how the atoms share the space.", "Our own script averages the atoms' charges, and gives any maximum of the density on a bond between two like atoms of a non-metal or metalloid to those atoms.", "The remaining notes are on the crystal's structure and ground state.", "The gap in r²SCAN is typically 20 to 30% too narrow, by our tests."], "structure": {"cell": {"a": 6.016, "c": 8.695}, "sites": [["Ba", "4d", 0, 0.5, 0.25], ["Sr", "2a", 0, 0, 0], ["Mo", "2b", 0, 0, 0.5], ["O", "4e", 0, 0, 0.2779], ["O", "8h", 0.2266, 0.3344, 0]], "relaxed_in": "r²SCAN", "starting_structure": "a calculated one from the Open Quantum Materials Database"}, "values": {"mean_charges_e": {"Ba": 1.6, "Sr": 1.58, "Mo": 2.89, "O": -1.28}, "mean_basin_volumes_Å3": {"Ba": 23.8, "Sr": 15.3, "Mo": 8.3, "O": 14.3}}, "ground_state": {"method": "r²SCAN", "program": "our DFT code", "energy_above_hull_meV_per_atom": 0, "magnetic_order": "none"}, "run_times": {"this_property": ["Our DFT code, r²SCAN single point with Bader charges (10 atoms, 6×6×6 k-mesh): 11 s on 4 vCPUs (AMD EPYC)."]}}